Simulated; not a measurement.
{"formula": "ZrV2Ga4", "space_group": "I4/mmm", "property": "vacancy", "of": {"defect": "Ga vacancy", "charge": 0}, "method": {"name": "r²SCAN supercell, relaxed in a fixed cell", "program": "dft", "known_error": "In 25 pure metals the vacancy's energy was 0.3 eV from the measured one on average and up to 1.1 eV off; no alloy or metallic compound was checked, and of magnetic compounds only two oxides, whose O vacancies were 0.3 and 0.9 eV too high."}, "notes": ["It is in an antiferromagnetic supercell of 56 atoms that repeats every 10.4 Å.", "In the compound the chemical potential of Ga is at most its element's, and wherever it is lower, the vacancy costs less by as much."], "caution": "The crystal's structure or ground state is in some doubt; see the notes after the results.", "structure": {"cell": {"a": 6.453, "c": 5.219}, "sites": [["Zr", "2a", 0, 0, 0], ["V", "4d", 0, 0.5, 0.25], ["Ga", "8h", 0.3032, 0.3032, 0]], "relaxed_in": "r²SCAN", "starting_structure": "a calculated one from the Materials Project"}, "values": {"formation_energy_with_its_atom_put_in_its_element_eV": 2.24, "the_same_with_no_atom_moved_eV": 2.56, "element_as": "α-Ga (space group Cmce)", "change_of_net_moment_muB": 0.0}, "ground_state": {"method": "r²SCAN", "program": "dft", "energy_above_hull_meV_per_atom": 0, "magnetic_order": "antiferromagnetic"}, "notes_on_the_results": {"notes": ["Relaxing moves the nearest atoms: 4 Ga by 0.15 Å inwards on average; 4 V by 0.04 Å outwards; 1 Zr by 0.25 Å inwards.", "A learned potential (PET-OMat) gave DFT its first guess, and found no other low minimum by pushing the atoms around this vacancy.", "The remaining notes are on the crystal's structure and ground state.", "Only some starts reach its moments, and DFT often gives such a metal moments that the real one lacks, so this one's may not be real."]}, "run_times": {"this_property": ["The learned potential PET-OMat, relaxations of a supercell with a vacancy (55 atoms, 1 defect position): 25 s on 16 vCPUs (AMD EPYC).", "r²SCAN relaxation in a fixed cell, 2 runs (3×3×3 k-mesh, spin-polarised, 4 steps): 95 s (56 atoms) and 99 s (55 atoms) on 16 vCPUs (AMD EPYC).", "r²SCAN single point, 3 runs (spin-polarised): from 28 s (14 atoms, 768 k-points) to 6.9 min (55 atoms, 192 k-points) on 16 vCPUs (AMD EPYC), summing to 8.5 min.", "r²SCAN single point (14 atoms, 108 k-points, spin-polarised): 26 s on 4 vCPUs (AMD EPYC).", "Together these used 3.3 vCPU-hours.", "Its runs, timed or not, include those on the perfect crystal, but not any shared ones behind its element's energy."]}}